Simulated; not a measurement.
{"formula": "Rb2TlGaBr4", "space_group": "P2/m", "property": "orbital make-up of the electronic states", "method": {"name": "r²SCAN+rVV10, with Löwdin's projections of the states", "program": "our DFT code", "known_error": "In our tests on 61 crystals, our DFT code and VASP agreed within 0.05 eV on a centre and 1 point on a share nine times in ten, but another choice of orbitals often changes a share by 10 to 60% of itself, and typically moves a centre by 0.1 eV, or by 0.3 for an early metal's d and 0.7 for a metal's p."}, "notes": ["Our DFT code projects the states on free atoms' orbitals, made orthogonal by Löwdin's method, and our own script averages over energy, so counts and shares are approximate.", "A shell's centre is the mean energy of the middle 80% of its filled states, over all its element's atoms, and its marks are the means around their 10% and 90% points. Its count includes its share of the bonds, so a formally empty shell has one too.", "Energies are from the valence-band top, and states are counted down to −17 eV. A shell may have gaps between its marks, so its centre is a mean and needn't be a level. Weight in a distant band can pull a mark far out, and the centre too.", "The shares of the highest filled and the lowest empty state are means over any states that are degenerate with them. Those within 0.3 eV can differ, since a flatter band nearby can outweigh that state.", "The rest of the states lies in shells that aren't named, such as most elements' outer s, or in no orbital, as between the atoms. Most metals' empty p shells aren't projected on, so their neighbours' counts and shares take in part of that weight.", "These states are calculated without spin–orbit coupling, which would split Br 4p, Rb 4p and Tl 6p.", "The remaining notes are on the crystal's structure and ground state.", "Without spin–orbit coupling, the gap in r²SCAN+rVV10 of a halide of Tl or Pb is typically about 10% too narrow."], "structure": {"cell": {"a": 8.099, "b": 4.703, "c": 8.151, "beta": 109.55}, "sites": [["Rb", "1a", 0, 0, 0], ["Rb", "1f", 0, 0.5, 0.5], ["Tl", "1e", 0.5, 0.5, 0], ["Ga", "1g", 0.5, 0, 0.5], ["Br", "2m", 0.263, 0, 0.7454], ["Br", "2n", 0.2683, 0.5, 0.2643]], "relaxed_in": "r²SCAN+rVV10", "starting_structure": "a calculated one from the Alexandria database"}, "values": {"filled_shells": {"Rb 4p": {"electrons_per_atom": 6.0, "centre_eV": -9.71, "lower_mark_eV": -9.9, "upper_mark_eV": -9.5}, "Tl 6s": {"electrons_per_atom": 2.0, "centre_eV": -3.36, "lower_mark_eV": -4.3, "upper_mark_eV": -0.2}, "Tl 6p": {"electrons_per_atom": 0.8, "centre_eV": null, "lower_mark_eV": null, "upper_mark_eV": -1.5}, "Ga 4s": {"electrons_per_atom": 2.0, "centre_eV": -2.73, "lower_mark_eV": -4.0, "upper_mark_eV": 0.0}, "Ga 4p": {"electrons_per_atom": 0.8, "centre_eV": null, "lower_mark_eV": null, "upper_mark_eV": -1.6}, "Br 4p": {"electrons_per_atom": 5.6, "centre_eV": -1.5, "lower_mark_eV": -2.6, "upper_mark_eV": -0.6}}, "shares_within_0.3_eV_of_the_valence_band_top_percent": {"Br 4p": 66, "Ga 4s": 20, "Tl 6s": 12, "the rest": 2}, "shares_within_0.3_eV_of_the_conduction_band_bottom_percent": {"Ga 4p": 42, "Tl 6p": 27, "Br 4p": 3, "the rest": 28}, "shares_of_the_highest_filled_state_percent": {"Br 4p": 63, "Ga 4s": 35, "the rest": 2}, "shares_of_the_lowest_empty_state_percent": {"Ga 4p": 39, "Tl 6p": 27, "Br 4p": 1, "the rest": 33}}, "ground_state": {"method": "r²SCAN+rVV10", "program": "our DFT code", "energy_above_hull_meV_per_atom": 96, "magnetic_order": "none"}, "notes_on_the_results": {"notes": ["Part of Tl 6p lies far down, among the s bands, which pull its lower mark down to −13.8 eV, and can pull its centre too, which comes out at −3.72 eV, so neither is given as a value.", "Part of Ga 4p lies far down, among the s bands, which pull its lower mark down to −13.7 eV, and can pull its centre too, which comes out at −3.26 eV, so neither is given as a value.", "The highest energy at which Rb 4p holds most of the states is −9.50 eV, and the next band begins 5.10 eV above that."]}, "run_times": {"this_property": ["Our DFT code, r²SCAN+rVV10 single point with density of states (8 atoms, 96 k-points, 768-point k-mesh for the density of states): 1.7 min on 16 vCPUs (Intel Xeon)."]}}